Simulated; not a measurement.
{"formula": "P2O5", "space_group": "Fdd2", "property": "point defect", "of": {"defect": "F on O's site", "site": ["O", "16b", 0.0842, 0.3062, 0.0188]}, "method": {"name": "HSE06 supercell at one k-point, with the atoms held where r²SCAN left them after a search in PBEsol, and corrected for its size", "program": "VASP 6.6.1, with our DFT code for the band gap and the permittivities, and pydefect 0.10.1 for the correction", "known_error": "Twenty donors' levels were 0.13 eV from measured ones on average, but the eight deeper than 0.1 eV were 0.3 off and the worst 1.2."}, "notes": ["Only the nearest neighbours are listed, so longer bonds may be left out.", "The remaining notes are on the crystal's structure and ground state.", "A real form can lie above another if it is made at high pressure or temperature. DFT can also misrank two forms, as r²SCAN puts rutile above anatase, and hcp Co above bcc.", "The gap in r²SCAN is typically 20 to 30% too narrow, by our tests."], "caution": "Some of these results are doubtful; see the notes after them.", "structure": {"cell": {"a": 8.137, "b": 16.367, "c": 5.32}, "sites": [["P", "16b", 0.0802, 0.0753, 0], ["O", "8a", 0, 0, 0.1431], ["O", "16b", 0.0709, 0.3637, 0.4746], ["O", "16b", 0.0842, 0.3062, 0.0188]], "relaxed_in": "r²SCAN", "starting_structure": "a measured one from the Crystallography Open Database"}, "values": {"host_band_gap_eV": 7.62, "stable_charges": [1, -1], "transition_levels": [{"charges": "+1/-1", "above_valence_band_eV": 4.53, "below_conduction_band_eV": 3.09}]}, "ground_state": {"method": "r²SCAN", "program": "our DFT code", "energy_above_hull_meV_per_atom": 7, "magnetic_order": "none"}, "notes_on_the_results": {"notes": ["Charges from +1 to −1 were calculated, in a supercell of 84 atoms whose images lie 10.6 Å apart. There, at one mean-value k-point, away from Γ, VASP relaxed 13 defect structures with PBEsol, and then, with r²SCAN, the best at each charge that the defect held. A relaxation stops, often at its first step in the second functional, once it is predicted to gain under 4 meV more in the first or 8 meV in the second, and that gain is counted. One that runs out of steps may have up to 50 meV left. The size correction (after Kumagai and Oba) uses a static permittivity of 3.5 to 5.6 by axis. Of three sites it is on the one that is lowest at a charge of +1, by 0.26 and 1.95 eV in PBEsol. Its other charges were started only there, and on another site its levels may differ.", "VASP then ran HSE06 on three of the defect's structures and on the perfect cell, with the atoms held. Those are the states that were stable in r²SCAN or might become so, and the hybrid hasn't tested any other charge. The valence-band top is the perfect cell's highest level, moved by r²SCAN's step from its k-point to the true top, and the gap of 7.6 eV is HSE06's by our DFT code.", "As the Fermi level rises through the gap, the defect's charge goes from +1 to −1. (+1/−1) lies 4.53 eV above the valence-band top and 3.09 eV below the conduction-band bottom. It takes more than one electron at once (negative U), and there the charge 0 lies 0.36 eV higher.", "Counting from the valence-band top, the study from r²SCAN's energies, in the same gap, has (+1/−1) at 4.49 eV.", "At a charge of +1, it has 1 P at 1.52 Å, where O had 1 P at 1.45 Å, and lies 0.3 Å off the site. At a charge of −1, it has 1 P at 1.69 Å, where O had 1 P at 1.45 Å, and lies 1.4 Å off the site.", "HSE06 often makes so wide a gap too narrow, by a few tenths of an eV or, in the widest, by over 2 eV, so levels may lie further from one edge or both than is given, and one just inside the true gap may be missed.", "The remaining notes are on the crystal's structure and ground state.", "The crystal lies 7 meV per atom above another structure of this formula, a measured one (COD 2003536) in space group Pnma, whose strongest bonds, judged by their lengths, form layers."]}, "run_times": {"this_property": ["Our DFT code, r²SCAN single point (14 atoms, 48 k-points): 12 s on 4 vCPUs (AMD EPYC).", "Our DFT code, HSE06 single point with band energies (14 atoms, 32 k-points, bands at 1 k-point): 31 s on 16 vCPUs (AMD EPYC).", "Our DFT code, r²SCAN single point with band energies (14 atoms, 96 k-points, bands at 4 k-points): 17 s on 4 vCPUs (AMD EPYC).", "Our DFT code, r²SCAN DFPT Γ-point phonons, permittivity and Born charges with their ground state (14 atoms, 48 k-points, further k-points of its own for the field's response): 18 s on 16 vCPUs (AMD EPYC).", "pydefect, finite-size charge corrections, 14 runs: 2 to 3 s each on 4 vCPUs, summing to 31 s.", "Its runs, timed or not, include those on the perfect crystal, and the semilocal search for the defect's structures."]}}